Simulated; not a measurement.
{"formula": "NaPdZr2F11", "space_group": "C2/m", "property": "infrared spectrum", "method": {"name": "r²SCAN, from the harmonic vibrations at Γ and the Born charges, with those charges from Berry phases, and with the electronic permittivity in HSE06", "program": "dft", "known_error": "In our tests of r²SCAN on 200 measured infrared and Raman lines of 41 crystals, half of the frequencies were within 1.6% and nine in ten within 7%, soft ones worst, but no intensity was compared with a measurement; none of those tests was on a magnet."}, "notes": ["In our tests HSE06's electronic permittivity was 5% below the measured one in MnO, and 7 to 25% below PBEsol+U's in four oxides.", "By symmetry, the optical modes are 10Ag + 8Bg, seen in Raman spectra alone; and 9Au + 15Bu, seen in infrared spectra alone.", "Only a few kinds of bond are examined in naming a mode's motion, so it may also stretch others.", "The magnetic order has less symmetry than the atoms, and the modes are averaged over its domains, so any splitting that it causes is left out.", "The lines are at their harmonic, transverse frequencies, and a negative one is imaginary. Stability away from Γ wasn't calculated. Intensities are areas, averaged over directions and for a mole of the formula as it's written. A relative one has the largest as 100, and is null where symmetry forbids the line. Brackets give the direction of the field that is absorbed. Only the main shares of the kinetic energy are given.", "The remaining notes are on the crystal's structure and ground state.", "r²SCAN can choose the wrong magnetic order, or give one to a crystal that really has none."], "caution": "Some of these results are doubtful; see the notes after them.", "values": {"infrared_active_lines": 24, "strongest_line_cm-1": null, "as_calculated_for_the_unstable_structure": {"strongest_line_cm-1": 444, "its_intensity_km_per_mol": 1388, "total_intensity_km_per_mol": 5455, "highest_polar_longitudinal_frequency_cm-1": 673, "lines": [{"frequency_cm-1": -32, "symmetry": "Bu (⊥ b)", "relative_intensity": 3, "raman_active": false, "kinetic_energy": "Na 86%"}, {"frequency_cm-1": 4, "symmetry": "Bg", "relative_intensity": null, "raman_active": true, "kinetic_energy": "F 100%"}, {"frequency_cm-1": 63, "symmetry": "Bu (⊥ b)", "relative_intensity": 2, "raman_active": false, "kinetic_energy": "F 91%"}, {"frequency_cm-1": 76, "symmetry": "Ag", "relative_intensity": null, "raman_active": true, "kinetic_energy": "F 88%"}, {"frequency_cm-1": 81, "symmetry": "Bg", "relative_intensity": null, "raman_active": true, "kinetic_energy": "F 97%"}, {"frequency_cm-1": 87, "symmetry": "Au (∥ b)", "relative_intensity": 0, "raman_active": false, "kinetic_energy": "F 94%"}, {"frequency_cm-1": 113, "symmetry": "Au (∥ b)", "relative_intensity": 2, "raman_active": false, "kinetic_energy": "F 81%, Pd 16%"}, {"frequency_cm-1": 115, "symmetry": "Bu (⊥ b)", "relative_intensity": 0, "raman_active": false, "kinetic_energy": "F 94%"}, {"frequency_cm-1": 117, "symmetry": "Bg", "relative_intensity": null, "raman_active": true, "kinetic_energy": "F 82%, Zr 18%"}, {"frequency_cm-1": 126, "symmetry": "Bu (⊥ b)", "relative_intensity": 15, "raman_active": false, "kinetic_energy": "F 84%"}, {"frequency_cm-1": 131, "symmetry": "Ag", "relative_intensity": null, "raman_active": true, "kinetic_energy": "F 94%"}, {"frequency_cm-1": 141, "symmetry": "Au (∥ b)", "relative_intensity": 12, "raman_active": false, "kinetic_energy": "F 85%"}, {"frequency_cm-1": 157, "symmetry": "Ag", "relative_intensity": null, "raman_active": true, "kinetic_energy": "F 83%, Zr 17%"}, {"frequency_cm-1": 170, "symmetry": "Bu (⊥ b)", "relative_intensity": 6, "raman_active": false, "kinetic_energy": "Pd 47%, Zr 35%, F 18%"}, {"frequency_cm-1": 172, "symmetry": "Bg", "relative_intensity": null, "raman_active": true, "kinetic_energy": "F 73%, Zr 27%"}, {"frequency_cm-1": 183, "symmetry": "Au (∥ b)", "relative_intensity": 0, "raman_active": false, "kinetic_energy": "Na 50%, Pd 31%, F 17%"}, {"frequency_cm-1": 188, "symmetry": "Bu (⊥ b)", "relative_intensity": 5, "raman_active": false, "kinetic_energy": "Pd 64%, F 30%"}, {"frequency_cm-1": 202, "symmetry": "Ag", "relative_intensity": null, "raman_active": true, "kinetic_energy": "F 56%, Zr 44%"}, {"frequency_cm-1": 208, "symmetry": "Au (∥ b)", "relative_intensity": 0, "raman_active": false, "kinetic_energy": "F 96%"}, {"frequency_cm-1": 214, "symmetry": "Bu (⊥ b)", "relative_intensity": 11, "raman_active": false, "kinetic_energy": "F 64%, Na 29%"}, {"frequency_cm-1": 229, "symmetry": "Bg", "relative_intensity": null, "raman_active": true, "kinetic_energy": "F 97%"}, {"frequency_cm-1": 230, "symmetry": "Bu (⊥ b)", "relative_intensity": 3, "raman_active": false, "kinetic_energy": "F 67%, Na 31%"}, {"frequency_cm-1": 246, "symmetry": "Bg", "relative_intensity": null, "raman_active": true, "kinetic_energy": "F 70%, Zr 30%"}, {"frequency_cm-1": 259, "symmetry": "Ag", "relative_intensity": null, "raman_active": true, "kinetic_energy": "F 84%, Zr 16%"}, {"frequency_cm-1": 266, "symmetry": "Au (∥ b)", "relative_intensity": 1, "raman_active": false, "kinetic_energy": "Na 38%, F 31%, Zr 18%"}, {"frequency_cm-1": 266, "symmetry": "Bu (⊥ b)", "relative_intensity": 8, "raman_active": false, "kinetic_energy": "F 37%, Na 26%, Zr 24%"}, {"frequency_cm-1": 278, "symmetry": "Bu (⊥ b)", "relative_intensity": 19, "raman_active": false, "kinetic_energy": "F 61%, Pd 22%"}, {"frequency_cm-1": 318, "symmetry": "Ag", "relative_intensity": null, "raman_active": true, "kinetic_energy": "Zr 75%, F 25%"}, {"frequency_cm-1": 329, "symmetry": "Au (∥ b)", "relative_intensity": 4, "raman_active": false, "kinetic_energy": "F 96%"}, {"frequency_cm-1": 385, "symmetry": "Bg", "relative_intensity": null, "raman_active": true, "kinetic_energy": "F 92%", "motion": "stretches Zr–F"}, {"frequency_cm-1": 392, "symmetry": "Au (∥ b)", "relative_intensity": 8, "raman_active": false, "kinetic_energy": "F 78%, Zr 19%"}, {"frequency_cm-1": 393, "symmetry": "Bu (⊥ b)", "relative_intensity": 49, "raman_active": false, "kinetic_energy": "F 93%", "motion": "stretches Zr–F"}, {"frequency_cm-1": 444, "symmetry": "Au (∥ b)", "relative_intensity": 100, "raman_active": false, "kinetic_energy": "F 82%, Zr 17%", "motion": "stretches Zr–F"}, {"frequency_cm-1": 449, "symmetry": "Bu (⊥ b)", "relative_intensity": 19, "raman_active": false, "kinetic_energy": "F 97%", "motion": "stretches Zr–F"}, {"frequency_cm-1": 468, "symmetry": "Bg", "relative_intensity": null, "raman_active": true, "kinetic_energy": "F 90%", "motion": "stretches Zr–F"}, {"frequency_cm-1": 471, "symmetry": "Ag", "relative_intensity": null, "raman_active": true, "kinetic_energy": "F 98%", "motion": "stretches Zr–F"}, {"frequency_cm-1": 492, "symmetry": "Bu (⊥ b)", "relative_intensity": 52, "raman_active": false, "kinetic_energy": "F 93%", "motion": "stretches Zr–F"}, {"frequency_cm-1": 511, "symmetry": "Ag", "relative_intensity": null, "raman_active": true, "kinetic_energy": "F 92%", "motion": "stretches Zr–F"}, {"frequency_cm-1": 545, "symmetry": "Bu (⊥ b)", "relative_intensity": 68, "raman_active": false, "kinetic_energy": "F 82%, Zr 17%", "motion": "stretches Zr–F"}, {"frequency_cm-1": 580, "symmetry": "Ag", "relative_intensity": null, "raman_active": true, "kinetic_energy": "F 80%, Zr 20%", "motion": "stretches Zr–F"}, {"frequency_cm-1": 609, "symmetry": "Ag", "relative_intensity": null, "raman_active": true, "kinetic_energy": "F 100%", "motion": "stretches Zr–F"}, {"frequency_cm-1": 620, "symmetry": "Bu (⊥ b)", "relative_intensity": 4, "raman_active": false, "kinetic_energy": "F 97%", "motion": "stretches Zr–F"}]}}, "structure": {"cell": {"a": 9.29, "b": 6.86, "c": 7.857, "beta": 116.05}, "sites": [["Na", "2a", 0, 0, 0], ["Pd", "2c", 0, 0, 0.5], ["Zr", "4i", 0.4995, 0, 0.2308], ["F", "2d", 0, 0.5, 0.5], ["F", "4g", 0, 0.3316, 0], ["F", "4i", 0.2589, 0, 0.652], ["F", "4i", 0.265, 0, 0.1072], ["F", "8j", 0.0097, 0.2098, 0.2995]], "relaxed_in": "r²SCAN", "starting_structure": "a measured one from the Crystallography Open Database"}, "ground_state": {"method": "r²SCAN", "program": "dft", "energy_above_hull_meV_per_atom": 12, "magnetic_order": "antiferromagnetic"}, "notes_on_the_results": {"notes": ["No line or strength counts as a value, since the structure is unstable.", "The Born charges, as means over directions and each element's atoms, are 1.19 for Na, 2.45 for Pd, 4.83 for Zr and −1.21 for F. A line's dipole needn't follow from the mean Born charges, since their principal values run from −2.63 to −0.52 for F.", "An imaginary frequency means that in r²SCAN the crystal would distort along that vibration. Moving the atoms along the vibration at 32i cm⁻¹ would lower the space group to Cm.", "The remaining notes are on the crystal's structure and ground state.", "Without a U, the gap in r²SCAN of a compound with moments on an open d shell can be several times too narrow."]}, "run_times": {"this_property": ["r²SCAN finite-difference Γ-point phonons with their ground state (30 atoms, 45 k-points, spin-polarised): 32 min on 16 vCPUs (Intel Xeon).", "r²SCAN single point with Berry-phase polarisation, 46 runs (30 atoms, 60 k-points, spin-polarised): 32 to 93 s each on 16 vCPUs (Intel Xeon), summing to 46 min.", "HSE06 single point (30 atoms, 12 k-points, spin-polarised): 77 s on 16 vCPUs (Intel Xeon).", "HSE06 DFPT permittivity and Born charges with their ground state (30 atoms, 12 k-points, further k-points of its own for the field's response, spin-polarised): 8.8 min on 32 vCPUs (Intel Xeon).", "Together these used 26 vCPU-hours."]}}